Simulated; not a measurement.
{"formula": "Cs2LiScI6", "space_group": "P-3m1", "property": "Bader charges", "method": {"name": "r²SCAN+rVV10, with Bader's analysis of the density", "program": "our DFT code", "known_error": "In our tests on over 100 crystals, our DFT code's and VASP's mean charges of an element differed by 0.01 e in the median, and by about 0.3 e at most, in perchlorates, where our DFT code's match a calculation with all the electrons."}, "notes": ["A Bader charge is not an oxidation state: in a salt it's usually smaller, and in an alloy it also counts how the atoms share the space.", "Our own script averages the atoms' charges, and gives any maximum of the density on a bond between two like atoms of a non-metal or metalloid to those atoms.", "The values leave out spin–orbit coupling.", "The remaining notes are on the crystal's structure and ground state.", "The gap of a halide in r²SCAN+rVV10 is typically 25 to 35% too narrow, by our tests."], "values": {"mean_charges_e": {"Cs": 0.85, "Li": 0.9, "Sc": 1.8, "I": -0.73}, "mean_basin_volumes_Å3": {"Cs": 41.0, "Li": 4.0, "Sc": 11.2, "I": 49.9}}, "structure": {"cell": {"a": 8.154, "c": 6.892}, "sites": [["Cs", "2d", "1/3", "2/3", 0.2553], ["Li", "1a", 0, 0, 0], ["Sc", "1b", 0, 0, 0.5], ["I", "6i", 0.166, 0.834, 0.7437]], "relaxed_in": "r²SCAN+rVV10", "starting_structure": "a calculated one from the Materials Cloud three-dimensional crystals database, as copied in the data set Massive Atomic Diversity"}, "ground_state": {"method": "r²SCAN+rVV10", "program": "our DFT code", "energy_above_hull_meV_per_atom": 0, "magnetic_order": "none"}, "run_times": {"this_property": ["Our DFT code, r²SCAN+rVV10 single point with Bader charges (10 atoms, 150 k-points): 28 s on 4 vCPUs (AMD EPYC)."]}}